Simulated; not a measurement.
{"material": "Ru(0001) on Ti₂N(111) (anti-rutile structure)", "family": "metal films on ceramics with which they would react", "design": {"metal": "Ru(0001)", "substrate": "Ti2N(111)"}, "interface": "Ru(0001) on Ti₂N(111) (anti-rutile structure)", "metal_structure": "hcp", "model": "A clean film on a clean face, at 0 K. It is strained to a common cell with at least six of its atoms to a layer, and never to a smaller one or a multiple of that, even where the two lattices match, so it usually meets the face at many different sites. The work of adhesion is the work to part them, or twice the metal's surface energy if that is less. The contact angle follows from it by the Young–Dupré equation.", "method": "r²SCAN+rVV10 with PAW at 450 eV, in the DFT code. The learned potential PET-MAD searched for the face's reconstruction and the film's placing, and DFT relaxed the lowest that it found, with the ceramic's lower half held and the film's outer layers rigid. There is no dipole correction. Each material's crystal and surface energy, and an insulator's band edges, were calculated once beforehand, and aren't among this design's timed runs.", "check_against_measurements": {"summary": "This method failed its check. On 45 pairs that would react, changes in the work of adhesion were 1.3 J/m² from those of liquid drops, mostly read at second hand, where 0.45 was allowed and predicting none gives 0.94. Under half of the large changes had the right sign. The drops' works were divided by 0.78, for temperature. A real drop lies on the products of its reaction, while this film lies on the unreacted crystal. The angle was not scored, and the height and any barrier are unchecked.", "properties": {}}, "work_of_adhesion_J_per_m2": 3.96, "work_to_part_J_per_m2": 3.96, "work_to_part_before_sides_relax_J_per_m2": 4.65, "work_to_part_by_PET_MAD_J_per_m2": 3.32, "given_back_as_sides_relax_J_per_m2": {"film": 0.32, "ceramic": 0.37}, "contact_angle_degrees": 77, "metal_surface_energy_J_per_m2": 3.24, "ceramic_surface_energy_mean_of_both_faces_J_per_m2": 2.54, "first_layer_above_highest_ceramic_atom_angstrom": 2.13, "first_layer_to_nearest_ceramic_atom": {"Ru–Ti": {"least_angstrom": 2.42, "mean_angstrom": 2.6, "film_atoms": 16, "film_atoms_near_the_least": 14, "near_means_within_angstrom": 0.35}, "Ru–N": {"least_angstrom": 2.22, "mean_angstrom": 2.93, "film_atoms": 16, "film_atoms_near_the_least": 4, "near_means_within_angstrom": 0.35}}, "in_the_top_angstrom_of_a_cell_of_the_bare_face": "2 N and 4 Ti", "area_angstrom2": 96.3, "film_principal_strains": [-0.0129, -0.0311], "angle_as_laid_between_film_shortest_in_plane_bond_and_face_shortest_repeat_degrees": 7.5, "k_mesh": [3, 3, 1], "crystals": ["Ti₂N is indexed in P42/mnm, with a = 4.925 Å, c = 3.019 Å, as DFT relaxed it. It started from the Crystallography Open Database's entry 1100031, which PET-MAD relaxed first."], "structure_relaxed_by_PET_MAD": {"cell_angstrom": [[7.354, 5.557, 0.0], [-9.975, 5.557, 0.0], [0.0, 0.0, 26.815]], "elements": ["Ti", "Ti", "Ti", "Ti", "Ti", "Ti", "Ti", "Ti", "Ti", "N", "N", "N", "Ti", "Ti", "Ti", "N", "N", "N", "Ti", "Ti", "Ti", "N", "N", "N", "Ti", "Ti", "Ti", "Ti", "Ti", "Ti", "Ti", "Ti", "Ti", "N", "N", "N", "Ti", "Ti", "Ti", "Ti", "Ti", "Ti", "Ti", "Ti", "Ti", "N", "N", "N", "Ti", "Ti", "Ti", "N", "N", "N", "Ti", "Ti", "Ti", "Ti", "Ti", "Ti", "Ti", "Ti", "Ti", "N", "N", "N", "Ti", "Ti", "Ti", "N", "N", "N", "Ru", "Ru", "Ru", "Ru", "Ru", "Ru", "Ru", "Ru", "Ru", "Ru", "Ru", "Ru", "Ru", "Ru", "Ru", "Ru", "Ru", "Ru", "Ru", "Ru", "Ru", "Ru", "Ru", "Ru", "Ru", "Ru", "Ru", "Ru", "Ru", "Ru", "Ru", "Ru", "Ru", "Ru", "Ru", "Ru", "Ru", "Ru", "Ru", "Ru", "Ru", "Ru", "Ru", "Ru", "Ru", "Ru", "Ru", "Ru", "Ru", "Ru", "Ru", "Ru", "Ru", "Ru", "Ru", "Ru", "Ru", "Ru", "Ru", "Ru", "Ru", "Ru", "Ru", "Ru"], "positions_angstrom": [[-1.248, 7.767, 5.558], [-7.024, 7.767, 5.558], [-2.825, 2.21, 5.558], [1.674, 8.171, 5.78], [-4.102, 8.171, 5.78], [0.097, 2.614, 5.78], [-7.46, 4.924, 5.756], [4.093, 4.924, 5.756], [-1.684, 4.924, 5.756], [-2.874, 6.56, 5.5], [1.325, 1.003, 5.5], [2.902, 6.56, 5.5], [-4.511, 5.348, 5.914], [7.042, 5.348, 5.914], [1.266, 5.348, 5.914], [0.001, 8.736, 6.795], [4.2, 3.179, 6.795], [-1.577, 3.179, 6.795], [-2.814, 6.606, 7.736], [1.386, 1.049, 7.736], [2.963, 6.606, 7.736], [-4.482, 5.35, 7.95], [7.071, 5.35, 7.95], [1.295, 5.35, 7.95], [0.072, 7.018, 7.94], [-5.704, 7.018, 7.94], [-1.505, 1.461, 7.94], [-1.65, 9.274, 7.915], [2.548, 3.717, 7.915], [-3.228, 3.717, 7.915], [-6.132, 4.132, 8.15], [5.421, 4.132, 8.15], [-0.356, 4.132, 8.15], [-1.577, 7.538, 9.091], [2.622, 1.981, 9.091], [-3.155, 1.981, 9.091], [-4.324, 5.334, 10.024], [7.21, 5.332, 10.005], [1.441, 5.356, 10.01], [-1.433, 5.91, 10.402], [-7.213, 5.911, 10.361], [4.352, 5.924, 10.386], [-3.31, 8.038, 10.163], [0.9, 2.504, 10.128], [2.488, 8.067, 10.155], [-6.027, 4.199, 10.258], [5.519, 4.192, 10.267], [-0.26, 4.205, 10.254], [-0.41, 8.655, 10.351], [3.778, 3.107, 10.393], [-1.996, 3.09, 10.405], [-3.314, 6.42, 11.414], [0.888, 0.892, 11.319], [2.484, 6.452, 11.363], [-6.001, 4.124, 12.42], [-4.339, 9.681, 12.406], [-0.068, 4.102, 12.356], [-1.351, 10.413, 12.616], [2.866, 4.839, 12.603], [-2.89, 4.789, 12.674], [0.727, 6.905, 12.442], [-5.096, 6.876, 12.485], [-0.806, 1.327, 12.452], [-0.388, 8.624, 12.323], [3.89, 3.099, 12.471], [-1.828, 3.065, 12.488], [-2.1, 7.595, 12.714], [2.114, 2.036, 12.646], [3.736, 7.541, 12.68], [-6.846, 5.884, 12.423], [4.781, 5.869, 12.533], [-1.004, 5.833, 12.571], [9.901, 11.438, 14.878], [6.18, 8.599, 14.657], [3.623, 8.33, 15.003], [1.041, 7.975, 14.877], [7.248, 11.091, 14.572], [4.722, 10.759, 15.065], [2.138, 10.38, 14.832], [-0.489, 9.98, 15.004], [-3.082, 9.62, 14.719], [5.803, 13.15, 15.107], [3.192, 12.785, 14.858], [0.502, 12.374, 14.95], [-2.1, 12.078, 14.789], [5.147, 6.109, 14.751], [1.511, 14.778, 14.807], [8.855, 8.993, 14.795], [3.82, 6.745, 16.998], [7.465, 9.532, 16.918], [4.891, 9.181, 17.054], [2.226, 8.847, 17.06], [8.518, 11.947, 17.001], [5.946, 11.608, 17.103], [3.273, 11.289, 17.068], [0.679, 10.927, 17.062], [-1.98, 10.593, 17.006], [-0.358, 8.506, 17.102], [4.32, 13.731, 17.054], [1.715, 13.361, 16.995], [-0.931, 13.022, 16.982], [6.419, 7.095, 16.886], [-4.596, 10.217, 16.902], [10.107, 9.883, 16.96], [9.947, 11.395, 19.187], [6.27, 8.617, 19.187], [3.645, 8.27, 19.187], [1.019, 7.922, 19.187], [7.322, 11.048, 19.187], [4.696, 10.701, 19.187], [2.07, 10.354, 19.187], [-0.556, 10.006, 19.187], [-3.181, 9.659, 19.187], [5.747, 13.132, 19.187], [3.121, 12.785, 19.187], [0.496, 12.437, 19.187], [-2.13, 12.09, 19.187], [5.219, 6.186, 19.187], [1.547, 14.868, 19.187], [8.896, 8.964, 19.187], [3.819, 6.765, 21.315], [7.496, 9.543, 21.315], [4.87, 9.196, 21.315], [2.244, 8.848, 21.315], [8.547, 11.974, 21.315], [5.921, 11.627, 21.315], [3.296, 11.28, 21.315], [0.67, 10.932, 21.315], [-1.956, 10.585, 21.315], [-0.381, 8.501, 21.315], [4.347, 13.711, 21.315], [1.721, 13.364, 21.315], [-0.905, 13.016, 21.315], [6.445, 7.112, 21.315], [-4.582, 10.238, 21.315], [10.122, 9.89, 21.315]]}, "structure_relaxed_by_DFT": {"cell_angstrom": [[7.354, 5.557, 0.0], [-9.975, 5.557, 0.0], [0.0, 0.0, 26.815]], "elements": ["Ti", "Ti", "Ti", "Ti", "Ti", "Ti", "Ti", "Ti", "Ti", "N", "N", "N", "Ti", "Ti", "Ti", "N", "N", "N", "Ti", "Ti", "Ti", "N", "N", "N", "Ti", "Ti", "Ti", "Ti", "Ti", "Ti", "Ti", "Ti", "Ti", "N", "N", "N", "Ti", "Ti", "Ti", "Ti", "Ti", "Ti", "Ti", "Ti", "Ti", "N", "N", "N", "Ti", "Ti", "Ti", "N", "N", "N", "Ti", "Ti", "Ti", "Ti", "Ti", "Ti", "Ti", "Ti", "Ti", "N", "N", "N", "Ti", "Ti", "Ti", "N", "N", "N", "Ru", "Ru", "Ru", "Ru", "Ru", "Ru", "Ru", "Ru", "Ru", "Ru", "Ru", "Ru", "Ru", "Ru", "Ru", "Ru", "Ru", "Ru", "Ru", "Ru", "Ru", "Ru", "Ru", "Ru", "Ru", "Ru", "Ru", "Ru", "Ru", "Ru", "Ru", "Ru", "Ru", "Ru", "Ru", "Ru", "Ru", "Ru", "Ru", "Ru", "Ru", "Ru", "Ru", "Ru", "Ru", "Ru", "Ru", "Ru", "Ru", "Ru", "Ru", "Ru", "Ru", "Ru", "Ru", "Ru", "Ru", "Ru", "Ru", "Ru", "Ru", "Ru", "Ru", "Ru"], "positions_angstrom": [[-1.248, 7.767, 5.558], [-7.024, 7.767, 5.558], [-2.825, 2.21, 5.558], [1.674, 8.171, 5.78], [-4.102, 8.171, 5.78], [0.097, 2.614, 5.78], [-7.46, 4.924, 5.756], [4.093, 4.924, 5.756], [-1.684, 4.924, 5.756], [-2.874, 6.56, 5.5], [1.325, 1.003, 5.5], [2.902, 6.56, 5.5], [-4.511, 5.348, 5.914], [7.042, 5.348, 5.914], [1.266, 5.348, 5.914], [0.001, 8.736, 6.795], [4.2, 3.179, 6.795], [-1.577, 3.179, 6.795], [-2.814, 6.606, 7.736], [1.386, 1.049, 7.736], [2.963, 6.606, 7.736], [-4.482, 5.35, 7.95], [7.071, 5.35, 7.95], [1.295, 5.35, 7.95], [0.072, 7.018, 7.94], [-5.704, 7.018, 7.94], [-1.505, 1.461, 7.94], [-1.65, 9.274, 7.915], [2.548, 3.717, 7.915], [-3.228, 3.717, 7.915], [-6.132, 4.132, 8.15], [5.421, 4.132, 8.15], [-0.356, 4.132, 8.15], [-1.577, 7.538, 9.091], [2.622, 1.981, 9.091], [-3.155, 1.981, 9.091], [-4.347, 5.34, 10.02], [7.19, 5.343, 10.012], [1.421, 5.37, 10.025], [-1.467, 5.865, 10.337], [-7.241, 5.885, 10.322], [4.326, 5.885, 10.329], [-3.296, 8.028, 10.174], [0.922, 2.497, 10.136], [2.511, 8.07, 10.171], [-6.035, 4.191, 10.256], [5.515, 4.18, 10.253], [-0.258, 4.19, 10.244], [-0.381, 8.616, 10.332], [3.8, 3.068, 10.379], [-1.953, 3.024, 10.384], [-3.294, 6.373, 11.399], [0.919, 0.872, 11.317], [2.505, 6.445, 11.37], [-6.012, 4.082, 12.437], [-4.328, 9.631, 12.395], [-0.069, 4.087, 12.333], [-1.36, 10.367, 12.595], [2.87, 4.824, 12.59], [-2.876, 4.726, 12.642], [0.723, 6.87, 12.46], [-5.074, 6.821, 12.491], [-0.774, 1.27, 12.463], [-0.402, 8.572, 12.304], [3.901, 3.064, 12.478], [-1.793, 3.009, 12.48], [-2.096, 7.53, 12.691], [2.129, 2.018, 12.644], [3.763, 7.496, 12.678], [-6.854, 5.855, 12.466], [4.802, 5.834, 12.547], [-1.004, 5.794, 12.583], [9.912, 11.421, 14.855], [6.197, 8.594, 14.619], [3.644, 8.347, 14.959], [1.08, 7.972, 14.842], [7.27, 11.068, 14.586], [4.725, 10.763, 15.013], [2.149, 10.376, 14.817], [-0.478, 9.979, 14.967], [-3.089, 9.638, 14.693], [5.815, 13.162, 15.049], [3.213, 12.798, 14.81], [0.522, 12.365, 14.911], [-2.094, 12.075, 14.786], [5.161, 6.105, 14.754], [1.524, 14.775, 14.764], [8.866, 8.986, 14.776], [3.828, 6.746, 16.971], [7.492, 9.539, 16.934], [4.899, 9.185, 17.023], [2.25, 8.854, 17.04], [8.546, 11.967, 17.0], [5.955, 11.621, 17.066], [3.306, 11.297, 17.041], [0.691, 10.935, 17.049], [-1.959, 10.595, 16.989], [-0.35, 8.51, 17.082], [4.348, 13.736, 17.023], [1.738, 13.365, 16.97], [-0.916, 13.024, 16.958], [6.445, 7.105, 16.903], [-4.569, 10.224, 16.921], [10.116, 9.879, 16.942], [9.965, 11.399, 19.132], [6.288, 8.621, 19.132], [3.662, 8.274, 19.132], [1.036, 7.926, 19.132], [7.339, 11.052, 19.132], [4.713, 10.705, 19.132], [2.087, 10.358, 19.132], [-0.538, 10.01, 19.132], [-3.164, 9.663, 19.132], [5.764, 13.136, 19.132], [3.138, 12.789, 19.132], [0.513, 12.441, 19.132], [-2.113, 12.094, 19.132], [5.236, 6.19, 19.132], [1.564, 14.872, 19.132], [8.913, 8.968, 19.132], [3.836, 6.769, 21.26], [7.513, 9.547, 21.26], [4.888, 9.2, 21.26], [2.262, 8.852, 21.26], [8.564, 11.978, 21.26], [5.939, 11.631, 21.26], [3.313, 11.284, 21.26], [0.687, 10.936, 21.26], [-1.939, 10.589, 21.26], [-0.364, 8.505, 21.26], [4.364, 13.715, 21.26], [1.738, 13.368, 21.26], [-0.888, 13.02, 21.26], [6.462, 7.116, 21.26], [-4.564, 10.242, 21.26], [10.139, 9.894, 21.26]]}, "notes_on_the_results": {"warnings": ["By PET-MAD's energies of known phases, these two would react, by 0.30 eV an atom. This is their contact before any new phase has grown."]}, "run_times": ["search of a film's placings with PET-MAD (136 atoms): 153 s on 16 vCPUs (AMD EPYC).", "r²SCAN+rVV10 relaxation of a slab, 5 runs (64 to 136 atoms): 87 to 1,081 s each on 16 vCPUs (Intel Xeon)."]}